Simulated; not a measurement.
{"formula": "Y3HfZr2N6", "space_group": "C2/m", "property": "Bader charges", "method": {"name": "r²SCAN, with Bader's analysis of the density", "program": "our DFT code", "known_error": "In our tests on over 100 crystals, our DFT code's and VASP's mean charges of an element differed by 0.01 e in the median, and by about 0.3 e at most, in perchlorates, where our DFT code's match a calculation with all the electrons."}, "notes": ["A Bader charge is not an oxidation state: in a salt it's usually smaller, and in an alloy it also counts how the atoms share the space.", "Our own script averages the atoms' charges, and gives any maximum of the density on a bond between two like atoms of a non-metal or metalloid to those atoms.", "Electrons between the atoms, as in an electride, count as an atom's unless the density has a maximum there.", "The values leave out spin–orbit coupling."], "values": {"mean_charges_e": {"Y": 1.81, "Hf": 2.22, "Zr": 2.1, "N": -1.97}, "mean_basin_volumes_Å3": {"Y": 12.8, "Hf": 11.2, "Zr": 11.6, "N": 14.0}}, "structure": {"cell": {"a": 5.745, "b": 9.95, "c": 5.807, "beta": 109.26}, "sites": [["Y", "2a", 0, 0, 0], ["Y", "4g", 0, 0.3329, 0], ["Hf", "2d", 0, 0.5, 0.5], ["Zr", "4h", 0, 0.1664, 0.5], ["N", "4i", 0.2474, 0, 0.7293], ["N", "8j", 0.2409, 0.3355, 0.7291]], "relaxed_in": "r²SCAN", "starting_structure": "a calculated one from the Alexandria database"}, "ground_state": {"method": "r²SCAN", "program": "our DFT code", "energy_above_hull_meV_per_atom": 0, "magnetic_order": "none"}, "run_times": {"this_property": ["Our DFT code, r²SCAN single point with Bader charges (12 atoms, 576 k-points): 12 s on 16 vCPUs (AMD EPYC)."]}}